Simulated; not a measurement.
{"formula": "Y2Sc2Sn2N", "space_group": "I4/mmm", "property": "plasma frequency and Fermi velocity", "method": {"name": "r²SCAN", "program": "The DFT code and BoltzTraP2 26.3.1", "known_error": "In our tests on 28 metals, its plasma frequencies missed the measured ones by 13% in the median and were mostly too high, most of all in the magnets Fe and FeSn, at 1.7 and 2.6 times the measured."}, "notes": ["BoltzTraP2 interpolated the bands from 840 irreducible k-points. The sums over the Fermi surface are at 300 K, without spin–orbit coupling. The plasma frequency is Drude's, unscreened. All electrons are taken to have one mean free path λ, which isn't calculated. Correlations that make electrons heavier are left out.", "These are the figures of the magnetic order that is given, and can change much with that order."], "caution": "The crystal's structure or ground state is in some doubt; see the notes after the results.", "values": {"plasma_frequency_eV": 1.85, "rms_fermi_velocity_1e5_m_per_s": 2.25, "resistivity_times_mean_free_path_1e-16_ohm_m2": 39.9, "lowest_plasma_frequency_eV": 1.7, "highest_plasma_frequency_eV": 1.92, "resistivity_times_mean_free_path_along_best_axis_1e-16_ohm_m2": 36.4, "resistivity_times_mean_free_path_along_worst_axis_1e-16_ohm_m2": 49.7, "spin_polarisation_of_current_percent": 70}, "structure": {"cell": {"a": 4.433, "c": 15.873}, "sites": [["Y", "4e", 0, 0, 0.1608], ["Sc", "4c", 0, 0.5, 0], ["Sn", "4e", 0, 0, 0.3635], ["N", "2a", 0, 0, 0]], "relaxed_in": "r²SCAN", "starting_structure": "a calculated one from the Alexandria database"}, "ground_state": {"method": "r²SCAN", "program": "dft", "energy_above_hull_meV_per_atom": 0, "magnetic_order": "ferromagnetic"}, "notes_on_the_results": {"notes": ["The plasma frequency is 1.92 eV in the ab plane and 1.70 along c, with a root mean square of 1.85.", "The resistivity times λ is 36.4 × 10⁻¹⁶ Ω m² in the ab plane and 49.7 along c, with a harmonic mean of 39.9.", "The mean plasma frequency is 1.70 eV for the majority spin and 0.71 eV for the minority spin, which add in squares. In these sums the two spins have 0.54 and 0.03 states per eV and atom, with root-mean-square velocities of 2.14 and 3.52 × 10⁵ m/s. With one relaxation time, the current's spin polarisation is 70%, in favour of the majority spin.", "The remaining notes are on the crystal's structure and ground state.", "DFT often gives a metal weak moments that the real one lacks, so this one's may not be real."]}, "run_times": {"this_property": ["r²SCAN single point with band energies, 7 runs (7 atoms, 576 k-points, spin-polarised): from 12 s (bands at 60 k-points) to 38 s (bands at 840 k-points) on 16 vCPUs (AMD EPYC), summing to 2.5 min.", "BoltzTraP2, band interpolation and Boltzmann transport, 4 runs (7 atoms): from 3 s (12 bands, 60 irreducible k-points) to 9 s (13 bands, 840 irreducible k-points) on 4 vCPUs (AMD EPYC), summing to 20 s.", "Together these used 41 vCPU-minutes."]}}